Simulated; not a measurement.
{"formula": "Cs6MgCl8", "space_group": "Fm-3m", "property": "band gap", "method": {"name": "HSE06, without phonons or spin–orbit coupling, but for the values that name the coupling", "program": "dft"}, "values": {"band_gap_eV": 5.45, "gap_type": "indirect", "valence_top_at": "X", "conduction_bottom_at": "Γ", "least_direct_gap_eV": 5.54, "least_direct_gap_at": "Γ", "band_gap_with_spin_orbit_eV": 5.43}, "structure": {"cell": {"a": 13.493}, "sites": [["Cs", "24d", 0, 0.25, 0.25], ["Mg", "4a", 0, 0, 0], ["Cl", "8c", 0.25, 0.25, 0.25], ["Cl", "24e", 0.1908, 0, 0]], "relaxed_in": "r²SCAN+rVV10", "starting_structure": "a calculated one, made by putting other elements into a structure from the Materials Project or the Crystallography Open Database and relaxing it with the learned potential PET-OMat"}, "ground_state": {"method": "r²SCAN+rVV10", "program": "dft", "energy_above_hull_meV_per_atom": 76, "band_gap_eV": 4.66, "magnetic_order": "none"}, "notes_on_the_results": {"notes": ["The gap with spin–orbit coupling is HSE06's, less the 0.02 eV that the coupling takes from the gap in r²SCAN on this structure."], "on_the_method": {"known_error": "In our tests on ten ionic halides to which it gave 4 to 6 eV, HSE06 was 1.1 to 2.6 eV narrower than the measured band gap."}}, "run_times": {"this_property": ["HSE06 single point with band energies (15 atoms, 2×2×2 k-mesh, bands at 1 k-point): 15 s on 16 vCPUs (Intel Xeon).", "r²SCAN single point, 2 runs (15 atoms): 10 s (16 k-points) and 17 s (4×4×4 k-mesh) on 4 vCPUs (Intel Xeon).", "r²SCAN single point with band energies, 3 runs (15 atoms, 16 k-points): from 19 s (bands at 12 k-points) to 27 s (bands at 22 k-points) on 4 vCPUs (Intel Xeon), summing to 69 s.", "r²SCAN+SOC single point with band energies (15 atoms, 16 k-points, with a search for the band edges over many further k-points): 10 s on 16 vCPUs (Intel Xeon).", "Together these used 13 vCPU-minutes.", "Of these, the runs added for a study of the band edges with spin–orbit coupling (methods run: r²SCAN, r²SCAN+SOC) used 9.1 vCPU-minutes.", "A calculation may also rest on runs that weren't added for it."]}}